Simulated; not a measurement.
{"material": "amorphous SiO₂/largely crystalline HfO₂ with an oxide layer of 50% Ca and 50% Dy", "family": "dipole layers between amorphous silica and largely crystalline hafnia", "design": {"dopant": "Ca", "codopant": "Dy", "share": 50}, "added_cations_1e14_per_cm2": {"Ca": 3.63, "Dy": 3.63}, "method": "Learned potentials made this structure. NEP89 quenched the two films, and PET-MAD relaxed them, and then, with every mass set to 25 u, melted the middle of the stack at 5000 K, held it at 3200 K for 4.5 ps, cooled it to 1400 K in 9 ps and then to 100 K, and relaxed it. r²SCAN in our DFT code at 500 eV (PAW, Γ point, dipole correction) then relaxed it for up to 12 steps, towards 0.12 eV/Å. Atoms tagged 0 stayed where the potentials put them, and those tagged 2 moved as one body. The undoped stacks' and crystalline oxides' values were calculated beforehand in our DFT code, with the same PAW files. A threshold shift is the vacuum step of a blank, which is the same stack with a layer of HfO₂, less this stack's. The learned potential is poor for open 4f shells, so it melted Y in place of Dy, and only the DFT relaxation tells the two apart. There Dy is trivalent, with its 4f electrons held in the core, so their levels are left out of the gap.", "check_against_measurements": "This method missed its check: for six elements, differences between mean shifts were 0.32 V off, where 0.25 was allowed and predicting no change gives 0.44. That supports a large change's direction, and not its size. The other quantities are unchecked. No measured shift was compared for Ca. Measured with Dy alone, in other stacks: about −0.25 V from a 1 nm cap, of which an unknown share reached the interface (Van Elshocht et al., Journal of Vacuum Science and Technology B 27, 209, 2009).", "limits": "There is no silicon channel, gate metal or fixed charge, and the layer was put at the interface by hand. The potentials have no explicit long-range electrostatics. PET-MAD's energies favour large dipoles more than r²SCAN's do, so it probably exaggerates differences between layers. The slab's free faces can set its gap. The melt's height is fixed by an assumed volume for each oxide, which the added thickness mostly repeats.", "note": "This is one small glass. Its step scatters from glass to glass by 0.6 to 1.2 V, depending on the layer, so only the mean of many is a prediction. A state's shares are as our DFT code divides it among the atoms, and another division would give other shares.", "caution": "Some of these results are doubtful; see the notes after them.", "zero_of_the_shifts": "The blank only adds HfO₂ to HfO₂, which should shift nothing, yet its vacuum step lies 0.26 ± 0.05 V from that of the stack with no layer, for an unknown cause. So the zero of these shifts is unsure by about that much, and those from the blank were mostly more negative than the measured ones.", "threshold_shift_of_all_cells_V": {"mean": -0.68, "standard_error": 0.082, "cells": 128, "mean_from_the_stack_with_no_layer": -0.415}, "r2SCAN": {"vacuum_step_hafnia_less_silica_eV": 0.133, "slab_gap_eV": 3.904, "highest_filled_state_shares": {"Si": 0.0, "O": 0.95, "Hf": 0.04, "Dy": 0.0, "Ca": 0.0}, "lowest_empty_state_shares": {"Si": 0.04, "O": 0.45, "Hf": 0.3, "Dy": 0.18, "Ca": 0.03}, "threshold_shift_V": -0.754, "largest_force_left_eV_per_angstrom": 0.094, "dopants": {"Ca": {"effective_coordination_number": 4.56, "oxygen_bond_angstrom": 2.34, "share_of_its_oxygens_on_Si": 0.71, "share_of_its_oxygens_on_Hf": 0.29}, "Dy": {"effective_coordination_number": 5.41, "oxygen_bond_angstrom": 2.264, "share_of_its_oxygens_on_Si": 0.71, "share_of_its_oxygens_on_Hf": 0.33}}, "Si_O_Si_bridges": 41, "oxygens_on_one_Si": 14, "O_O_bonds": 0}, "structure_from_the_learned_potentials": {"cell_angstrom": [10.5, 10.5, 29.0], "elements": "Si O O Si Si O O O O Si O O O Si O Si O Si O O O O Si O Si Si Si Si O O Si O O O Si Si Si Si O O O O Si O O O Si O O O O O O O O Si O O O O O O O O O Si O Si O Si O Si O O O Hf O O Hf O Hf Hf Hf O O Hf Hf O Hf O O O Hf O Hf O O O O O Hf Hf O O Hf O Hf O O O O O O Hf Hf O O Hf O O O O O Hf O Hf O O O Hf O Hf O O O Hf Hf O O Hf O O O O Dy Dy Ca O O O O O Dy O O O O Ca Dy O Ca Ca", "tags": "011110101110101011011100011100110011010010000101001111111101111000100001212211212121211222211211112122212211112111122122121122222212211212112121111111111111111111", "positions_angstrom": [[6.169, 8.598, 8.564], [9.321, 10.309, 12.522], [9.983, 3.171, 9.805], [8.131, 0.559, 11.583], [7.997, 5.96, 11.665], [3.147, 6.063, 6.805], [1.392, 4.461, 11.208], [7.966, 6.501, 6.062], [5.448, 7.897, 9.878], [6.329, 7.376, 13.677], [9.364, 8.803, 14.929], [3.481, 0.656, 8.225], [3.607, 10.05, 14.1], [1.668, 5.991, 7.495], [6.612, 8.919, 13.905], [1.436, 3.488, 6.196], [0.98, 10.098, 13.714], [4.1, 3.727, 13.352], [7.749, 8.847, 8.756], [9.338, 0.851, 14.945], [4.962, 1.225, 10.247], [1.625, 6.926, 11.549], [9.06, 3.06, 6.542], [9.16, 4.525, 7.186], [2.323, 1.757, 8.412], [10.397, 3.752, 11.302], [6.905, 2.552, 13.674], [1.464, 7.765, 10.131], [2.502, 4.258, 5.183], [5.231, 5.897, 5.405], [8.911, 7.902, 9.468], [7.617, 6.376, 13.23], [0.892, 1.212, 8.934], [1.892, 6.64, 8.975], [5.269, 6.637, 10.92], [9.864, 10.08, 14.104], [6.396, 6.218, 6.549], [2.213, 9.595, 14.771], [6.425, 4.864, 7.486], [9.197, 1.808, 7.575], [5.788, 6.619, 14.999], [5.918, 7.503, 7.405], [6.14, 3.351, 6.909], [2.119, 2.193, 6.86], [5.834, 2.175, 7.979], [2.909, 2.758, 9.542], [3.899, 4.96, 5.832], [2.25, 9.125, 10.39], [10.445, 3.09, 5.601], [4.702, 3.563, 6.16], [6.219, 1.324, 14.485], [2.768, 1.027, 11.618], [10.427, 8.449, 9.858], [0.008, 2.603, 12.409], [5.259, 7.383, 12.396], [3.665, 2.072, 10.836], [4.21, 3.196, 11.812], [9.17, 0.776, 10.215], [7.493, 2.953, 6.027], [3.862, 5.856, 10.732], [6.545, 5.603, 10.96], [8.422, 7.31, 10.887], [3.466, 2.815, 14.478], [9.209, 6.753, 8.393], [0.376, 6.528, 6.575], [5.028, 0.92, 8.643], [6.95, 10.109, 11.248], [9.854, 1.72, 9.058], [5.696, 10.062, 8.143], [9.309, 6.097, 6.945], [1.32, 4.409, 7.556], [2.518, 5.552, 11.665], [7.384, 10.173, 21.999], [5.503, 10.032, 16.42], [2.13, 2.438, 23.765], [5.634, 3.809, 22.29], [8.048, 3.338, 14.496], [7.477, 8.803, 18.119], [3.886, 6.393, 23.392], [2.184, 6.294, 19.762], [2.134, 3.808, 22.292], [5.617, 10.06, 18.411], [9.133, 9.059, 22.292], [3.807, 8.789, 18.16], [5.636, 5.247, 23.816], [7.405, 2.18, 19.594], [0.408, 7.432, 19.685], [7.382, 7.647, 21.808], [0.386, 6.394, 23.392], [0.381, 7.646, 21.808], [9.133, 7.689, 23.765], [5.64, 8.799, 20.089], [2.084, 10.123, 18.331], [5.635, 10.498, 23.815], [2.136, 4.888, 18.201], [0.405, 3.562, 18.114], [3.938, 3.592, 18.17], [9.104, 1.046, 20.018], [2.131, 7.688, 23.767], [9.105, 3.564, 20.041], [2.133, 9.058, 22.294], [7.385, 6.394, 23.392], [3.878, 7.646, 21.809], [5.66, 1.075, 19.788], [0.384, 1.145, 23.39], [0.384, 10.172, 22.002], [0.411, 2.226, 19.655], [5.667, 6.279, 20.057], [2.143, 1.014, 19.831], [9.047, 6.295, 19.822], [0.38, 2.396, 21.806], [4.112, 6.109, 18.068], [7.269, 3.563, 18.037], [9.174, 4.853, 18.336], [7.366, 7.416, 19.627], [9.134, 10.497, 23.816], [3.877, 2.396, 21.806], [5.62, 4.837, 18.662], [0.385, 4.923, 22.003], [2.134, 10.496, 23.816], [2.133, 3.517, 20.124], [5.631, 2.439, 23.761], [2.103, 5.484, 16.363], [3.878, 7.446, 19.678], [2.136, 5.246, 23.817], [3.884, 1.145, 23.39], [9.131, 2.439, 23.761], [3.884, 4.922, 22.002], [5.631, 7.688, 23.764], [9.134, 3.81, 22.29], [7.208, 6.013, 17.935], [7.384, 1.145, 23.388], [3.883, 10.172, 22.002], [3.867, 0.868, 18.004], [0.318, 6.086, 18.172], [5.633, 9.06, 22.291], [3.841, 2.196, 19.652], [7.379, 2.398, 21.805], [5.661, 3.534, 20.188], [9.173, 10.111, 18.622], [9.135, 5.248, 23.816], [9.153, 8.802, 20.17], [7.385, 4.925, 22.0], [2.089, 8.822, 20.103], [0.923, 0.084, 11.346], [4.136, 1.088, 15.684], [10.213, 2.906, 14.699], [0.344, 8.751, 18.098], [9.185, 4.863, 11.645], [2.014, 8.055, 15.08], [7.577, 1.96, 12.282], [2.152, 10.472, 16.163], [7.394, 10.134, 15.542], [0.304, 0.775, 18.155], [3.203, 5.121, 13.117], [7.535, 0.755, 17.975], [5.758, 3.815, 13.664], [0.279, 6.994, 16.069], [7.317, 5.07, 15.577], [9.276, 5.146, 16.229], [3.729, 6.989, 16.01], [4.997, 9.869, 12.235]]}, "structure_after_r2SCAN": {"cell_angstrom": [10.5, 10.5, 29.0], "elements": "Si O O Si Si O O O O Si O O O Si O Si O Si O O O O Si O Si Si Si Si O O Si O O O Si Si Si Si O O O O Si O O O Si O O O O O O O O Si O O O O O O O O O Si O Si O Si O Si O O O Hf O O Hf O Hf Hf Hf O O Hf Hf O Hf O O O Hf O Hf O O O O O Hf Hf O O Hf O Hf O O O O O O Hf Hf O O Hf O O O O O Hf O Hf O O O Hf O Hf O O O Hf Hf O O Hf O O O O Dy Dy Ca O O O O O Dy O O O O Ca Dy O Ca Ca", "tags": "011110101110101011011100011100110011010010000101001111111101111000100001212211212121211222211211112122212211112111122122121122222212211212112121111111111111111111", "positions_angstrom": [[6.169, 8.598, 8.564], [9.186, 10.341, 12.388], [9.982, 3.148, 9.806], [8.052, 0.533, 11.394], [7.971, 5.907, 11.543], [3.147, 6.063, 6.805], [1.381, 4.445, 11.175], [7.966, 6.501, 6.062], [5.401, 7.881, 9.829], [6.232, 7.212, 13.524], [9.217, 8.668, 14.591], [3.481, 0.656, 8.225], [3.457, 9.93, 13.71], [1.668, 5.991, 7.495], [6.486, 8.76, 13.688], [1.436, 3.488, 6.196], [0.838, 9.978, 13.445], [4.151, 3.777, 13.186], [7.749, 8.847, 8.756], [9.283, 0.704, 14.898], [4.911, 1.216, 10.241], [1.663, 6.929, 11.499], [9.06, 3.06, 6.542], [9.16, 4.525, 7.186], [2.323, 1.757, 8.412], [10.387, 3.723, 11.312], [6.864, 2.435, 13.385], [1.472, 7.79, 10.105], [2.502, 4.258, 5.183], [5.231, 5.897, 5.405], [8.911, 7.91, 9.459], [7.534, 6.253, 13.089], [0.892, 1.212, 8.934], [1.892, 6.64, 8.975], [5.239, 6.538, 10.764], [9.749, 10.016, 13.928], [6.396, 6.218, 6.549], [2.102, 9.47, 14.434], [6.425, 4.864, 7.486], [9.197, 1.808, 7.575], [5.644, 6.415, 14.784], [5.918, 7.503, 7.405], [6.14, 3.351, 6.909], [2.119, 2.193, 6.86], [5.834, 2.175, 7.979], [2.939, 2.823, 9.444], [3.899, 4.96, 5.832], [2.257, 9.15, 10.346], [10.445, 3.09, 5.601], [4.702, 3.563, 6.16], [6.063, 1.166, 13.99], [2.62, 1.16, 11.515], [10.427, 8.462, 9.844], [-0.018, 2.594, 12.422], [5.16, 7.205, 12.255], [3.619, 2.109, 10.762], [4.197, 3.266, 11.662], [9.155, 0.708, 10.101], [7.493, 2.953, 6.027], [3.835, 5.764, 10.533], [6.555, 5.561, 10.749], [8.419, 7.302, 10.862], [3.487, 2.949, 14.339], [9.209, 6.753, 8.393], [0.376, 6.528, 6.575], [5.028, 0.92, 8.643], [6.894, 10.068, 11.03], [9.854, 1.72, 9.058], [5.696, 10.062, 8.143], [9.309, 6.097, 6.945], [1.32, 4.409, 7.556], [2.523, 5.538, 11.531], [7.169, 10.323, 21.462], [5.311, 10.048, 16.006], [1.915, 2.588, 23.228], [5.419, 3.959, 21.753], [7.985, 3.064, 14.336], [7.354, 8.912, 17.512], [3.671, 6.543, 22.856], [1.961, 6.425, 19.269], [1.919, 3.958, 21.755], [5.379, 10.202, 17.97], [8.918, 9.209, 21.755], [3.612, 8.981, 17.775], [5.421, 5.397, 23.279], [7.172, 2.317, 19.06], [0.2, 7.574, 19.176], [7.167, 7.797, 21.271], [0.171, 6.544, 22.856], [0.166, 7.796, 21.271], [8.918, 7.839, 23.229], [5.508, 8.929, 19.57], [1.885, 10.219, 17.88], [5.42, 10.648, 23.278], [1.903, 4.952, 17.742], [0.148, 3.627, 17.59], [3.718, 3.723, 17.664], [8.895, 1.197, 19.48], [1.916, 7.838, 23.231], [8.842, 3.703, 19.508], [1.918, 9.208, 21.757], [7.17, 6.544, 22.855], [3.663, 7.796, 21.272], [5.439, 1.234, 19.327], [0.169, 1.295, 22.853], [0.169, 10.322, 21.465], [0.198, 2.324, 19.145], [5.422, 6.442, 19.49], [1.948, 1.156, 19.338], [8.872, 6.459, 19.368], [0.165, 2.546, 21.269], [3.799, 6.22, 17.49], [6.957, 3.662, 17.409], [8.978, 5.011, 17.905], [7.181, 7.568, 19.092], [8.919, 10.647, 23.279], [3.662, 2.546, 21.27], [5.367, 5.003, 18.127], [0.17, 5.073, 21.466], [1.919, 10.646, 23.279], [1.897, 3.667, 19.568], [5.416, 2.589, 23.224], [1.702, 5.216, 15.816], [3.644, 7.557, 19.154], [1.922, 5.396, 23.28], [3.669, 1.295, 22.854], [8.916, 2.589, 23.225], [3.669, 5.072, 21.465], [5.416, 7.838, 23.227], [8.919, 3.96, 21.753], [7.084, 6.105, 17.526], [7.17, 1.295, 22.852], [3.668, 10.322, 21.465], [3.687, 1.01, 17.506], [0.12, 6.195, 17.678], [5.418, 9.21, 21.754], [3.636, 2.336, 19.135], [7.164, 2.548, 21.268], [5.459, 3.704, 19.636], [8.991, 10.257, 18.09], [8.92, 5.398, 23.279], [8.927, 8.962, 19.629], [7.17, 5.075, 21.463], [1.853, 8.952, 19.605], [0.843, 0.1, 11.252], [3.972, 1.024, 15.24], [10.141, 2.936, 14.896], [0.155, 8.886, 17.604], [9.183, 4.852, 11.559], [1.88, 7.936, 14.728], [7.53, 1.992, 11.946], [2.012, 10.428, 15.75], [7.253, 10.012, 15.274], [0.128, 0.913, 17.643], [3.28, 5.202, 12.984], [7.292, 0.879, 17.509], [5.808, 3.789, 13.442], [0.014, 6.936, 15.542], [7.116, 4.795, 15.318], [9.102, 5.092, 15.801], [3.392, 6.434, 15.191], [4.981, 9.714, 12.042]]}, "notes_on_the_results": {"known_limit": "Where our DFT code holds a lanthanide's 4f shell in the core, it uses pslibrary's PAW files with an added f projector. That projector was set by agreement with VASP, so a repeat in VASP isn't wholly independent. "}, "run_times": ["melt and quench of 2 cells with the learned potential PET-MAD, 64 runs (162 atoms): 2,986 to 5,353 s each on 4 vCPUs (AMD EPYC, Intel Xeon).", "r²SCAN relaxation in our DFT code, 128 runs (162 atoms): 137 to 1,012 s each on 16 vCPUs (AMD EPYC, Intel Xeon).", "HSE06 single point in our DFT code, 4 runs (162 atoms): 480 to 729 s each on 16 vCPUs (AMD EPYC)."]}